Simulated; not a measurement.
{"property": "formation energy and charge levels of a defect in a 2D semiconductor or insulator", "host": "monolayer ZrSe₂ (1T)", "formula": "ZrSe2", "defect": "an adatom of Na", "symbol": "Na_ad", "series": ["Adatoms on monolayer ZrSe₂, with what is put in changing", "Monolayers with Na as an adatom, with the host changing"], "method": "Plane-wave PAW DFT in our DFT code, on a free-standing monolayer that repeats only in its plane, with no symmetry and no vibrations. r²SCAN+rVV10 made 76 rough relaxations in a cell of 36 sites at one k-point, from different sites, remade bonds, random moves and net spins, and from the lowest neutral shapes among 120 relaxations in a learned potential. The search had no starts from the learned potential PET-MAD. In 3,051 other cases its starts gave a neutral form over 0.1 eV (4% of a typical gap) below the other first starts' in 1.0%, and such a form of another defect in 2.4%. That test covered only neutral states. r²SCAN+rVV10 relaxed the lowest few at each charge in the main cell of 108 sites at Γ, and HSE06, which has no dispersion here, relaxed the lowest few of those, and each charge's shape at the next. r²SCAN+rVV10 also tried HSE06's lowest. rev-vdW-DF2 relaxed only r²SCAN+rVV10's lowest, or failing that HSE06's. Each of these three functionals has its own lattice, which is held. Forces were brought under 0.025 eV/Å. The charges from −2 to +2 were tried. The screened hybrid is a single point on HSE06's structure. It is r²SCAN with a share of exact exchange that follows the sheet's calculated screening, from 7% at short range to 100% at long range. Spin–orbit coupling is only in the values that name it, which are single points with any moment along the normal. Each listed charge's lowest state in the main cell was tested by our DFT code's search for lower electronic states. A charged cell is corrected to a lone defect by our own form of the dielectric-slab correction (after Komsa and others, Phys. Rev. X 4, 031044), with r²SCAN+rVV10's static polarisabilities and the far atoms' potentials.", "lab_check_and_known_error": "This kind missed its lab check for levels, sites and ionisation energies, and passed it for the type of doping. The levels were measured by tunnelling in Mo and W dichalcogenides on substrates, while these sheets are free, and are themselves uncertain by 0.1 to 0.35 eV. With spin–orbit shifts added, HSE06's one-electron levels missed 21 measured depths by 0.30 eV on average (14% of the gap, against a mark of 10%), mostly by being shallower, and ordered 87% of clearly different pairs rightly. Its charge transition levels missed 12 by 0.29 eV (15%), the screened hybrid's by 0.27 (14%), and both ordered only 55% rightly. HSE06 had the measured type of doping in 24 of 26 cases, and the site, shape or spin in 10 of 14, some of them measured on thicker crystals, and two hosts' ionisation energies missed by 3% on average. Before doubtful measurements were set aside those were 25 of 29, 10 of 15 and, for three hosts, 6%. No formation energy was checked against a measurement. In r²SCAN+rVV10, and mostly in Mo and W dichalcogenides, a cell about twice as large moved formation energies and levels by 0.02 eV on average (under 1% of the mean energy or gap), though a shallow carrier's can move by 0.2. In that functional VASP repeated 49 formation energies to 0.02 eV on average (0.7% of their mean size), and 99 levels to under 0.01 eV (0.3% of the gap). In 59 cases from across this kind, a search with three times the starts found an HSE06 state that was over 0.1 eV lower (4% of a typical gap) at 10 of 195 charges, by up to 0.85 eV, though at none in a Mo or W dichalcogenide.", "definitions": "A defect counts as named while its guests stay near their sites and no other atom leaves its own by most of a bond. Other defects of the same atoms, such as swaps, weren't searched in full. Charge transition levels are thermodynamic, between the lowest shapes and spins found at each charge, and include the weakly screened energy of charging a sheet in vacuum. Of the band gaps, only the screened hybrid's and G₀W₀'s have that energy too, so a level just beyond another method's edge (a negative depth) can be inside a free sheet's gap. The screened hybrid's depths can be a few tenths of an eV too large, as its gap is mostly wider than G₀W₀'s and lacks spin–orbit coupling. A substrate or a dielectric would narrow the gap, and make donors and acceptors shallower. A carrier spreads over the cell if its mean weight on the outer half of the atoms is over 60% of that on all. A charge that is only such a carrier isn't counted, and a method that doesn't hold a charge has no value for its levels. A defect that is positive at mid-gap acts as a donor, and one that is negative as an acceptor, while a neutral one may still be a deep trap. There two charges are given where a level lies within 0.1 eV, and a neutral defect's spread carrier counts as given up. The screening length is 2π times the in-plane polarisability. One-electron levels are Kohn–Sham eigenvalues above that method's valence band, aligned by the far atoms with no charge correction. They're among the ten bands on either side of the last filled one, less those that spread over the cell. Without spin or spin–orbit coupling each holds two electrons. HSE06's solid reservoirs have r²SCAN+rVV10's cells, which are scaled to its own minimum unless they hold layers, chains or molecules. In a limit that is rich in one of the host's elements, the monolayer sets the other's, and no further compound is considered. A method in which the monolayer is unstable against its elements has no such limits. Heights count from the bent sheet, and nearest atoms are in Å from the defect's middle, with z along the normal. Moments are Hirshfeld's. A small v is a vacancy.", "notes": ["At the charge +2, r²SCAN+rVV10 didn't hold a further hole at the defect.", "At the charge -1, r²SCAN+rVV10 didn't hold a further electron at the defect.", "At the charge -2, r²SCAN+rVV10 didn't hold a further electron at the defect."], "host_values": {"lattice_constants_Å": {"HSE06": [3.792], "r²SCAN+rVV10": [3.793], "rev-vdW-DF2": [3.777]}, "bonds_in_HSE06_Å": {"Zr–Se": [2.69]}, "band_gap_eV": {"HSE06": 1.21, "screened hybrid": 1.82, "r²SCAN+rVV10": 0.84, "rev-vdW-DF2": 0.46, "r²SCAN+rVV10 with spin–orbit coupling": 0.69, "G₀W₀ from r²SCAN, on HSE06's structure": 1.74}, "valence_band_from_the_vacuum_eV": {"HSE06": -6.18, "screened hybrid": -6.5, "r²SCAN+rVV10": -5.99, "rev-vdW-DF2": -5.76, "r²SCAN+rVV10 with spin–orbit coupling": -5.83}, "static_screening_length_in_r²SCAN+rVV10_Å": 169.1, "carriers_trapped_by_the_perfect_sheet": {"about": "In the same cells and methods, the sheet with no defect was searched for a pair of holes or of electrons that traps itself, from joined atoms and broken bonds, and in HSE06 for a single carrier, from a few distortions. A positive depth means that they are lower trapped than in the band, and a negative one that the state is metastable. No barrier to trapping was calculated, and none of this was checked against a measurement.", "states": [{"carriers": "two holes", "structure_in_HSE06": "Of the host's atoms, these have drawn together: Se–Se from 3.79 to 2.39 Å. Of the host's atoms, these have drawn apart: Se–Zr from 2.69 to 3.69 Å (×2). The sheet bends by 0.3 Å across the cell.", "transition": "(+2/0)", "above_the_valence_band_eV": {"HSE06": -0.48, "screened hybrid": -0.25, "r²SCAN+rVV10": -0.73}}]}, "formation_energy_eV_per_formula_unit": {"HSE06": -4.71, "r²SCAN+rVV10": -4.49, "rev-vdW-DF2": -3.9}}, "formation_energy_when_neutral_eV": {"caution": "Some of these results are doubtful; see the notes after them.", "from bcc Na": {"HSE06": -1.17, "r²SCAN+rVV10": -1.43, "rev-vdW-DF2": -1.37}, "notes_on_the_results": {"caution": ["A carrier spreads over the cell, so this value depends on the cell's size. In r²SCAN+rVV10 it moves by +0.07 eV from Γ to the zone's boundary."]}}, "energy_released_as_the_free_neutral_atom_joins_the_sheet_eV": {"HSE06": 2.22, "r²SCAN+rVV10": 2.56, "rev-vdW-DF2": 2.38}, "charge_with_the_Fermi_level_at_mid_gap": {"HSE06": "+1", "screened hybrid": "+1", "r²SCAN+rVV10": "+1", "rev-vdW-DF2": "+1"}, "charges_stable_within_the_gap": {"HSE06": [1, 0], "screened hybrid": [1, 0]}, "charge_transition_levels": [{"transition": "(+1/0)", "caution": "Some of these results are doubtful; see the notes after them.", "from_the_vacuum_eV": {"HSE06": -5.17, "screened hybrid": -5.2, "r²SCAN+rVV10": -5.31, "rev-vdW-DF2": -5.46, "r²SCAN+rVV10 with spin–orbit coupling": -5.31}, "above_the_valence_band_eV": {"HSE06": 1.01, "screened hybrid": 1.3, "r²SCAN+rVV10": 0.68, "rev-vdW-DF2": 0.3, "r²SCAN+rVV10 with spin–orbit coupling": 0.53}, "below_the_conduction_band_eV": {"HSE06": 0.2, "screened hybrid": 0.52, "r²SCAN+rVV10": 0.17, "rev-vdW-DF2": 0.16, "r²SCAN+rVV10 with spin–orbit coupling": 0.16}, "notes_on_the_results": {"caution": ["A carrier spreads over the cell, so this is a shallow, band-like level whose depth is mostly set by the cell's size, above all in the screened hybrid. In r²SCAN+rVV10 it moves by +0.06 eV from Γ to the zone's boundary."]}}], "agreement_of_the_methods": "HSE06, r²SCAN+rVV10 and rev-vdW-DF2 agree on the sign of the formation energy from the elements, and span 0.26 eV, or 18% of the largest. HSE06, screened hybrid, r²SCAN+rVV10 and rev-vdW-DF2 agree on its charge at mid-gap. From the vacuum, the 4 functionals' (+1/0) levels span 0.29 eV, or 24% of HSE06's gap.", "states": [{"charge": 1, "method": "HSE06", "net_spin_μB": 0, "structure": "One Na lies 1.91 Å beyond the sheet's outer plane of atoms, in line with a site of Se on the sheet's far side along the normal, with 3 Se at 2.90 Å.", "Bader_charges_e": ["Na +0.90"], "one_electron_levels_in_the_gap_eV": {"HSE06": [], "r²SCAN+rVV10 with spin–orbit coupling": []}, "charge_correction_eV": 0.59, "nearest_atoms": ["Na 0.00 0.00 3.42", "Se 1.89 1.09 1.50", "Se 0.00 -2.18 1.50", "Se -1.89 1.09 1.50", "Zr 0.00 2.22 -0.12", "Zr -1.93 -1.11 -0.11", "Zr 1.92 -1.12 -0.12"], "next_states_found": [{"higher_by_eV": {"HSE06": 0.02}, "net_spin_μB": 0, "structure": "One Na lies 1.97 Å beyond the sheet's outer plane of atoms, in line with a site of Zr along the normal, with 3 Se at 2.93 Å and 1 Zr at 3.67 Å."}]}, {"charge": 0, "method": "HSE06", "net_spin_μB": 1, "structure": "One Na lies 1.83 Å beyond the sheet's outer plane of atoms, in line with a site of Se on the sheet's far side along the normal, with 3 Se at 2.86 Å.", "Bader_charges_e": ["Na +0.89"], "electrons_spread_over_the_cell": 1, "one_electron_levels_in_the_gap_eV": {"HSE06": [], "r²SCAN+rVV10 with spin–orbit coupling": []}, "nearest_atoms": ["Na 0.00 0.00 3.34", "Se 1.90 1.09 1.51", "Se 0.00 -2.19 1.51", "Se -1.90 1.10 1.50", "Zr 0.00 2.22 -0.11", "Zr -1.93 -1.11 -0.11", "Zr 1.92 -1.11 -0.11"], "next_states_found": [{"higher_by_eV": {"HSE06": 0.03}, "net_spin_μB": 1, "structure": "One Na lies 1.89 Å beyond the sheet's outer plane of atoms, in line with a site of Zr along the normal, with 3 Se at 2.88 Å and 1 Zr at 3.61 Å."}]}], "lowest_neutral_shapes_of_the_search": [{"method": "r²SCAN+rVV10, roughly, in the small cell", "above_the_lowest_eV": 0.0, "net_spin_μB": 1, "structure": "One Na lies 1.79 Å beyond the sheet's outer plane of atoms, in line with a site of Se on the sheet's far side along the normal, with 3 Se at 2.84 Å and 3 Zr at 4.05 and 4.07 (×2) Å."}, {"method": "r²SCAN+rVV10, roughly, in the small cell", "above_the_lowest_eV": 0.04, "net_spin_μB": 1, "structure": "One Na lies 1.88 Å beyond the sheet's outer plane of atoms, in line with a site of Zr along the normal, with 3 Se at 2.85, 2.87 and 2.90 Å and 1 Zr at 3.59 Å."}], "run_times": ["r²SCAN+rVV10 single point in our DFT code (36 atoms): 15 s on 4 vCPUs (AMD EPYC).", "r²SCAN+rVV10 rough relaxations of the search, up to eight in turn, in our DFT code, 15 runs (37 atoms): 37 to 6,473 s each on 4 vCPUs (AMD EPYC, AMD EPYC 9755).", "relaxations with a learned potential, and not DFT (37 atoms): 4 s on one shared H100.", "r²SCAN+rVV10 single point in our DFT code, 4 runs (108 to 109 atoms): 42 to 212 s each on 16 vCPUs (AMD EPYC, AMD EPYC 9755).", "r²SCAN+rVV10 relaxation in our DFT code, 10 runs (109 atoms): 134 to 2,226 s each on 16 vCPUs (AMD EPYC 9755, Intel Xeon Platinum 8488C).", "HSE06 single point in our DFT code (108 atoms): 16 s on one H200.", "HSE06 relaxation in our DFT code, 4 runs (109 atoms): 19 to 25 s each on one H100.", "HSE06 search for a lower electronic state in our DFT code, 4 runs (109 atoms): 51 to 65 s each on one H100.", "r²SCAN+rVV10 search for a lower electronic state in our DFT code, 4 runs (109 atoms): 389 to 717 s each on 16 vCPUs (AMD EPYC 9755, Intel Xeon 6975P-C).", "screened hybrid single point in our DFT code (108 atoms): 32 s on one H200.", "screened hybrid single point with a search for a lower electronic state in our DFT code, 2 runs (109 atoms): 51 to 170 s each on one H100.", "rev-vdW-DF2 single point in our DFT code (108 atoms): 57 s on 16 vCPUs (AMD EPYC).", "rev-vdW-DF2 relaxation with a search for a lower electronic state in our DFT code, 2 runs (109 atoms): 128 to 439 s each on 16 vCPUs (AMD EPYC 9755, Intel Xeon 6975P-C).", "r²SCAN+rVV10 spin–orbit single point in our DFT code (108 atoms): 15 s on one H200.", "r²SCAN+rVV10 spin–orbit single point with a search for a lower electronic state in our DFT code, 2 runs (109 atoms): 24 to 54 s each on one H100."]}